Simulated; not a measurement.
{"material": "rutile TiO₂, as a (110) film strained 50% of the way to the lattice of RuO₂", "wanted": "its permittivity, soft modes and gap, as a capacitor's dielectric", "series": ["rutile TiO₂, as a (110) film strained towards the lattice of RuO₂: the share of the misfit changes", "rutile TiO₂, as a (hkl) film strained 50% of the way to the lattice of RuO₂: the film's plane changes", "rutile TiO₂, as a (110) film strained 50% of the way to the lattice of an electrode: the electrode changes"], "method": "Plane-wave PAW DFT in VASP 6.6.1 (a patched build, r10), at 0 K and without spin, in a neutral periodic cell, Ti₈O₁₆. It has a cutoff of 600 eV, mostly the GW potentials, a correction for Pulay stress, and 16 k-points, moved a quarter of a step off Γ. The learned potential PET-MAD searched for distortions from 33 shaken starts, and PBEsol relaxed its lowest minimum. As that was polar, PBEsol also relaxed three starts with rutile's vibration at (½, ½, ¼) in place of the polar shift, of which none ended clearly lower. Each functional relaxed the atoms and the lattice itself, and went on downhill wherever a vibration at Γ was unstable, alone or with a strain, whose stiffness was taken from the learned potential. So only distortions with this cell's period were tried. The film is a bulk cell with no surfaces, which can stretch and shear out of its plane. Its strain is counted from the stress-free cell's lattice in the same functional, made tetragonal at its own volume, and is positive in tension. The electrode gives only its lattice, which is relaxed in that functional without spin. The misfit is between the two crystals' lattices, each averaged to its ideal phase's symmetry. Force constants are by central differences: along all 69 directions in PBEsol, and along the soft and polar ones (14 in r²SCAN+rVV10 and 23 in the LDA) in the others, with PBEsol's between the rest. Optical permittivities and Born charges are by perturbation theory, which VASP doesn't have for meta-GGAs. So each permittivity that is labelled r²SCAN+rVV10 has that functional's structure and forces, but PBEsol's optical part and Born charges on that structure. For fields of 1 MV/cm, the atoms are relaxed at fixed strain under the field's forces on their zero-field Born charges, with the symmetry that the field leaves. Gaps are on a finer mesh through Γ. A hybrid's is for the r²SCAN+rVV10 structure, as PBEsol's gap there plus the hybrid's change from it on a coarse mesh. The dielectric-dependent hybrid is PBE0 with its share of exact exchange set to 1 over PBEsol's mean optical permittivity there.", "definitions": "Permittivities are relative and at fixed strain, for one domain with classical ions at 0 K, and have no part from moving walls, hopping defects or carriers. a, b and c are the conventional axes of the ideal rutile structure, as this cell deforms them. Where it shears them, values along a, b and c are along the three perpendicular directions that lie nearest to them. A mean is a third of the trace. A numerical range is for every force constant being 0.1 eV/Å² stiffer or softer, and a permittivity is given as over a value where a direction that carries a dipole is too flat to resolve. The permittivity between two fields is the change in electric displacement over the change in field, each applied to the relaxed cell. An axis's soft mode is the lowest transverse vibration that gives at least a tenth of the ions' permittivity along it, or else the one that gives most. Where several give about a tenth, a slight change in the forces can change which that is. Even with no strain, a film's plane can split equal vibrations, and so their share. A negative frequency is an imaginary one. A polar distortion is one that allows a polarisation which the ions on their ideal sites wouldn't, and may be only a dopant's off-centring. Shifts are from the nearest ideal sites, less the anions' mean shift. Their polarisation has no part from the electrons, and includes that of the atoms that move around a dopant or vacancy, which isn't ferroelectricity. Space groups hold within 0.012 Å, and coordinations are Hoppe's effective ones. A cell's framework is the bonds of the cations on Ti's sites, up to 1.3 times each one's mean length. The cell counts as its phase while it keeps most of the ideal framework's bonds, gains few others, and keeps roughly its shape, so it may be tilted, distorted, or rebuilt around a dopant.", "known_errors": ["Against measurements, where the first method is judged by marks that were set beforehand. In these checks alone, a cell with any polar distortion counts as having a 1/ε of 0, since none of the measured crystals is ferroelectric.", "1/ε of rutile, anatase, SnO₂ and GeO₂ at room temperature, in r²SCAN+rVV10, PBEsol and the LDA: 7 values are off by a mean 27%, 31% and 21%, or with signs −23%, −31% and −19% (mark 20%). That misses.", "1/ε of rutile, titanates and BaZrO₃ under 50 K, in r²SCAN+rVV10, PBEsol and the LDA: 6 values are off by a mean 32%, 49% and 31%, or with signs −27%, −49% and −2.7% (mark 20%). That misses.", "1/ε between undoped oxides or their axes, in r²SCAN+rVV10, PBEsol and the LDA: 20 changes are off by 23%, 24% and 26% of their mean size (mark 50%); the sign is right in 20, 20 and 20 of 20 (mark 80%). That passes. Scored again afterwards, with each polar cell's own permittivity: 20 changes are off by 24%, 26% and 26% of their mean size; the sign is right in 20, 19 and 20 of 20.", "Anatase's soft mode under strain, with no measurement on strained rutile, in r²SCAN+rVV10, PBEsol and the LDA: 3 changes are off by 113%, 121% and 62% of their mean size (mark 50%); the sign is right in 3, 3 and 3 of 3 (mark 100%). That misses.", "SrTiO₃'s permittivity between ±1 MV/cm at room temperature, from a fit that is probably extrapolated, and which of two directions in rutile a field lowers more, in r²SCAN+rVV10, PBEsol and the LDA: 1 value is off by 39%, 54% and 17%, or with signs 39%, 54% and 17% (mark 30%); the sign is right in 1, 1 and 1 of 1 (mark 100%). That misses.", "Undoped oxides' soft modes at room temperature, in r²SCAN+rVV10, PBEsol and the LDA: 11 values are off by a mean 17%, 27% and 15%, or with signs −14%, −27% and −9% (mark 15%). That misses.", "Lattice constants from rutile to RuO₂, IrO₂ and SnO₂, in r²SCAN+rVV10, PBEsol and the LDA: 6 changes are off by 10%, 17% and 16% of their mean size (mark 20%); the sign is right in 6, 6 and 6 of 6 (mark 100%). That passes.", "Undoped oxides' lattice constants at room temperature, in r²SCAN+rVV10, PBEsol and the LDA: 12 values are off by a mean 0.2%, 0.3% and 1.2%, or with signs −0.2%, −0.3% and −1.2% (mark 0.5%). That passes.", "Undoped oxides' optical permittivity, which for the first method is PBEsol's on its structure, in r²SCAN+rVV10, PBEsol and the LDA: 7 values are off by a mean 15%, 16% and 15%, or with signs 15%, 16% and 15% (mark 10%). That misses.", "Undoped oxides' gaps, mostly optical ones, in HSE06, the dielectric-dependent hybrid, r²SCAN+rVV10, PBEsol and the LDA: 18 values are off by a mean 8%, 6%, 29%, 42% and 40%, or with signs −2.6%, 3.0%, −29%, −42% and −40% (mark 10%); 11 changes are off by 38%, 20%, 38%, 48% and 43% of their mean size (mark 50%); the sign is right in 10, 11, 10, 9 and 10 of 11 (mark 80%). That passes.", "Undoped rutile TiO₂ is much too soft here. Its permittivity in r²SCAN+rVV10 is about 270 along a and 440 along c, against a measured 90 and 167 at room temperature, and 115 and 251 at 4 K (Samara and Peercy). So it probably turns polar too readily with strain or dopants. In PBEsol even the stress-free crystal distorts, by its vibration at (½, ½, ¼), which the real one doesn't.", "A ferroelectric cell's permittivity is that of one frozen domain. So a dopant or strain that makes it more polar can lower it here, and yet raise it at room temperature, by bringing the Curie point nearer. No such permittivity has a check against measurements.", "A finer k-mesh moved a soft mode's force constant by up to 0.1 eV/Å² in rutile, anatase and SrTiO₃, which is about 3% of a permittivity of 100, and 30% of one of 1,000. Equivalent axes can differ by as much. Four cases were repeated whole on finer meshes, which moved their gaps by under 1%.", "In the first 63 repeats in Quantum ESPRESSO, with other potentials, PBEsol's 1/ε differed by a median 3%. Soft crystals differed more: KTaO₃'s permittivity was about 330 here and 2,500 there, and BaO's 109 and 75.", "The learned potential slightly favours polar forms. Of the first 135 cells that were searched again from another seed, two ended lower, by 1 and 4 meV per formula unit. "], "doubts": ["Some of these results are doubtful; see the notes after them."], "static_permittivity_normal_to_the_film": {"r²SCAN+rVV10": 411, "PBEsol": 251, "LDA": 384}, "static_permittivity_along_a_b_c": {"r²SCAN+rVV10": [312, 312, 500], "PBEsol": [196, 196, 185], "LDA": [298, 298, 1230]}, "mean_static_permittivity": {"r²SCAN+rVV10": 376, "PBEsol": 192, "LDA": 610}, "principal_static_permittivities": {"r²SCAN+rVV10": [212, 411, 500], "PBEsol": [141, 185, 251], "LDA": [211, 384, 1230]}, "optical_permittivity_along_a_b_c": {"PBEsol on the r²SCAN+rVV10 structure": [7.6, 7.6, 8.67], "PBEsol": [7.42, 7.42, 8.32], "LDA": [7.68, 7.68, 8.83]}, "normal to the film": {"static_permittivity's_numerical_range": {"r²SCAN+rVV10": [371, 462], "PBEsol": [234, 270], "LDA": [349, 427]}, "permittivity_between_fields_of_±1_MV_per_cm": {"r²SCAN+rVV10": 286, "PBEsol": 338, "LDA": 244}, "polarisation_gained_in_each_field_uC_per_cm2": {"r²SCAN+rVV10": [25.27, 25.27], "PBEsol": [29.85, 29.85], "LDA": [21.55, 21.55]}, "energy_stored_in_each_field_J_per_cm3": {"r²SCAN+rVV10": [9.12, 9.12], "PBEsol": [16.66, 16.66], "LDA": [8.18, 8.18]}}, "soft_mode_along_a_b_c_per_cm": {"r²SCAN+rVV10": [92, 92, 84], "PBEsol": [113, 113, 125], "LDA": [95, 95, 61]}, "its_share_of_the_ions'_permittivity": {"r²SCAN+rVV10": [0.66, 0.66, 0.44], "PBEsol": [0.63, 0.63, 0.21], "LDA": [0.64, 0.64, 0.92]}, "the_cell's_lowest_and_highest_optical_vibration_per_cm": {"PBEsol": [37, 808]}, "gap_eV": {"r²SCAN+rVV10": 2.24, "PBEsol": 1.94, "LDA": 1.83, "HSE06": 3.44, "dielectric-dependent hybrid": 3.02}, "dielectric-dependent_hybrid's_share_of_exact_exchange": 0.126, "space_group": {"r²SCAN+rVV10": "Cmm2, with a polar distortion", "PBEsol": "Cmm2, with a polar distortion", "LDA": "Cmm2, with a polar distortion"}, "a_b_c_A": {"r²SCAN+rVV10": [4.537, 4.537, 3.028], "PBEsol": [4.547, 4.547, 3.016], "LDA": [4.502, 4.502, 2.998]}, "angles_deg": {"r²SCAN+rVV10": [90.0, 90.0, 89.7], "PBEsol": [90.0, 90.0, 89.6], "LDA": [90.0, 90.0, 89.7]}, "volume_per_formula_unit_A3": {"r²SCAN+rVV10": 31.17, "PBEsol": 31.18, "LDA": 30.38}, "mean_polar_shift_of_Ti_along_a_b_c_A": {"r²SCAN+rVV10": [0.0, 0.0, 0.062], "PBEsol": [0.0, 0.0, 0.106], "LDA": [0.0, 0.0, 0.033]}, "polarisation_of_the_ions'_shifts_by_formal_charges_uC_per_cm2": {"r²SCAN+rVV10": 12.8, "PBEsol": 21.7, "LDA": 7.0}, "as_a_film": {"normal_along_a_b_c": [0.71, 0.71, 0.0], "electrode's_a_c_A": {"r²SCAN+rVV10": [4.466, 3.106], "PBEsol": [4.466, 3.094], "LDA": [4.43, 3.077]}, "strain_of_a_c_that_sets_the_plane_percent": {"r²SCAN+rVV10": [-1.29, 2.63], "PBEsol": [-1.38, 2.63], "LDA": [-1.33, 2.71]}, "mean_stress_in_the_plane_GPa": {"r²SCAN+rVV10": 3.2, "PBEsol": 2.2, "LDA": 3.6}, "energy_over_the_stress-free_cell_meV_per_formula_unit": {"r²SCAN+rVV10": 26.2, "PBEsol": 23.3, "LDA": 27.3}}, "what_explains_them_in_r²SCAN+rVV10": {"by_element": {"Ti": {"mean_bond_A": 1.958, "shortest_bond_A": 1.913, "coordination": 5.9, "largest_shift_A": 0.07, "mean_PBEsol_born_charge_along_a_b_c_e": [6.43, 6.43, 7.43]}, "O": {"largest_shift_A": 0.0, "mean_PBEsol_born_charge_along_a_b_c_e": [-3.22, -3.22, -3.71]}}, "framework's_bonds": {"ideal": 48, "lost": 0, "new": 0}, "valence_edge": {"over_the_mean_potential_at_the_oxygen_cores_eV": 122.81, "elements'_shares": {"O": 0.99}}, "conduction_edge": {"over_the_mean_potential_at_the_oxygen_cores_eV": 125.05, "elements'_shares": {"Ti": 0.96}}}, "changes": {"from": "rutile TiO₂, as a (110) film at 0% biaxial strain", "1000 over the static permittivity normal to the film": {"r²SCAN+rVV10": -1.3, "PBEsol": 0.6, "LDA": -2.5, "methods_agree_on_the_sign": "no"}, "1000 over the mean static permittivity": {"r²SCAN+rVV10": -0.4, "PBEsol": 3.2, "LDA": -2.5, "methods_agree_on_the_sign": "no"}, "the permittivity between fields of ±1 MV/cm normal to the film": {"r²SCAN+rVV10": 93.0, "PBEsol": 113.0, "LDA": 81.0, "methods_agree_on_the_sign": "yes"}, "the gap, in eV": {"r²SCAN+rVV10": 0.03, "PBEsol": 0.07, "LDA": -0.01, "HSE06": 0.04, "dielectric-dependent hybrid": 0.02, "methods_agree_on_the_sign": "too close to tell"}}, "a_further_search": "A search three times as long as the first, from another seed, ended no more than 0.5 meV per formula unit lower in PBEsol.", "r²SCAN+rVV10_structure": {"cell_A": [[4.549, 4.549, 0.0], [4.525, -4.525, 0.0], [-4.537, -0.012, -6.057]], "fractional_positions": {"Ti": "0.3706 0.8706 0.7411; 0.1206 0.6206 0.2411; 0.8706 0.3706 0.7411; 0.2476 0.2476 0.4952; 0.6206 0.1206 0.2411; 0.9976 0.9976 0.9952; 0.7476 0.7476 0.4952; 0.4976 0.4976 0.9952", "O": "0.3768 0.1813 0.7535; 0.3768 0.5722 0.7535; 0.0559 0.7517 0.5033; 0.4474 0.7517 0.5033; 0.1268 0.3222 0.2535; 0.1268 0.9313 0.2535; 0.1974 0.5017 0.0033; 0.8768 0.0722 0.7535; 0.8768 0.6813 0.7535; 0.5559 0.2517 0.5033; 0.9474 0.2517 0.5033; 0.6268 0.4313 0.2535; 0.3059 0.0017 0.0033; 0.6974 0.0017 0.0033; 0.6268 0.8222 0.2535; 0.8059 0.5017 0.0033"}}, "notes_on_the_results": {"doubts": ["The functionals differ more than twofold on the polarisation of its ions' shifts, so their static permittivities are for different states.", "In r²SCAN+rVV10, PBEsol and the LDA the cell is polar, so its permittivity may be a frozen ferroelectric's, and far from that at room temperature."]}, "run_times": ["a search with the learned potential PET-MAD, 4 runs (12 to 24 atoms): 31 to 105 s each on 16 vCPUs (AMD EPYC).", "PBEsol relaxation in VASP, 13 runs (12 to 24 atoms): 225 to 1,241 s each on 16 vCPUs (AMD EPYC, Intel Xeon).", "PBEsol forces on displaced atoms in VASP, 10 runs (24 atoms): 425 to 1,479 s each on 16 vCPUs (AMD EPYC, Intel Xeon).", "r²SCAN+rVV10 relaxation in VASP, 3 runs (12 to 24 atoms): 988 to 1,492 s each on 16 vCPUs (AMD EPYC, Intel Xeon).", "PBEsol permittivity and Born charges by perturbation theory in VASP, 3 runs (24 atoms): 883 to 1,226 s each on 16 vCPUs (AMD EPYC).", "r²SCAN+rVV10 forces on displaced atoms in VASP, 6 runs (24 atoms): 577 to 773 s each on 16 vCPUs (AMD EPYC, Intel Xeon).", "r²SCAN+rVV10 relaxation under constant forces in VASP, 3 runs (24 atoms): 1,384 to 1,512 s each on 16 vCPUs (AMD EPYC).", "r²SCAN+rVV10 levels on a fine mesh in VASP (24 atoms): 360 s on 16 vCPUs (Intel Xeon).", "PBEsol relaxation under constant forces in VASP (24 atoms): 1,257 s on 16 vCPUs (AMD EPYC).", "PBEsol levels on a fine mesh in VASP, 3 runs (24 atoms): 204 to 295 s each on 16 vCPUs (AMD EPYC).", "LDA relaxation in VASP, 3 runs (12 to 24 atoms): 285 to 877 s each on 16 vCPUs (AMD EPYC, Intel Xeon).", "LDA forces on displaced atoms in VASP, 3 runs (24 atoms): 286 to 773 s each on 16 vCPUs (AMD EPYC, Intel Xeon).", "LDA permittivity and Born charges by perturbation theory in VASP (24 atoms): 691 s on 16 vCPUs (AMD EPYC).", "LDA relaxation under constant forces in VASP (24 atoms): 619 s on 16 vCPUs (AMD EPYC).", "LDA levels on a fine mesh in VASP (24 atoms): 280 s on 16 vCPUs (AMD EPYC).", "HSE06 single point in VASP, 2 runs (24 atoms): 667 to 709 s each on 32 vCPUs (AMD EPYC).", "dielectric-dependent hybrid single point in VASP (24 atoms): 324 s on 32 vCPUs (Intel Xeon)."]}